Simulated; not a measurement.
{"formula": "RbKCdBr4", "space_group": "P2_1/m", "property": "band gap", "method": {"name": "HSE06, without phonons or spin–orbit coupling, but for the values that name the coupling", "program": "dft"}, "structure": {"cell": {"a": 7.552, "b": 7.484, "c": 9.215, "beta": 107.8}, "sites": [["Rb", "2e", 0.2523, 0.25, 0.4418], ["K", "2e", 0.2736, 0.25, 0.9406], ["Cd", "2e", 0.7312, 0.25, 0.8129], ["Br", "2e", 0.9176, 0.25, 0.6196], ["Br", "2e", 0.934, 0.25, 0.0951], ["Br", "4f", 0.5089, 0.0112, 0.2446]], "relaxed_in": "r²SCAN+rVV10", "starting_structure": "a calculated one from the Alexandria database"}, "values": {"band_gap_eV": 4.39, "gap_type": "direct", "valence_top_at": "Γ", "conduction_bottom_at": "Γ", "least_direct_gap_eV": 4.39, "band_gap_with_spin_orbit_eV": 4.33}, "ground_state": {"method": "r²SCAN+rVV10", "program": "dft", "energy_above_hull_meV_per_atom": 41, "band_gap_eV": 3.72, "magnetic_order": "none"}, "notes_on_the_results": {"notes": ["The gap with spin–orbit coupling is HSE06's, less the 0.06 eV that the coupling takes from the gap in r²SCAN on this structure."], "on_the_method": {"known_error": "In our tests on ten ionic halides to which it gave 4 to 6 eV, HSE06 was 1.1 to 2.6 eV narrower than the measured band gap."}}, "run_times": {"this_property": ["HSE06 single point with band energies (14 atoms, 18 k-points, bands at 3 k-points): 12 s on 16 vCPUs (AMD EPYC).", "r²SCAN single point (14 atoms, 3×3×3 k-mesh): 12 s on 4 vCPUs (Intel Xeon).", "r²SCAN single point (14 atoms, 90 k-points): 11 s on 16 vCPUs (Intel Xeon).", "r²SCAN single point with band energies (14 atoms, 3×3×3 k-mesh, bands at 75 k-points): 19 s on 16 vCPUs (Intel Xeon).", "r²SCAN single point with band energies (14 atoms, 3×3×3 k-mesh, bands at 6 k-points): 21 s on 4 vCPUs (Intel Xeon).", "r²SCAN+SOC single point with band energies (14 atoms, 3×3×3 k-mesh, with a search for the band edges over many further k-points): 19 s on 16 vCPUs (Intel Xeon).", "Together these used 18 vCPU-minutes.", "Of these, the runs added for a study of the band edges with spin–orbit coupling (methods run: r²SCAN, r²SCAN+SOC) used 15 vCPU-minutes.", "A calculation may also rest on runs that weren't added for it."]}}